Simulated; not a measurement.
{"formula": "LaY7O12", "space_group": "C2/c", "property": "vacancy", "of": {"defect": "La vacancy", "charge": 0}, "method": {"name": "r²SCAN supercell, relaxed in a fixed cell", "program": "dft", "known_error": "In 25 pure metals the vacancy's energy was 0.3 eV from the measured one on average and up to 1.1 eV off, and five vacancies other than O's in compounds with a gap were 0.2 to 1.1 eV too low; no alloy or metallic compound was checked, and of magnetic compounds only two oxides, whose O vacancies were 0.3 and 0.9 eV too high."}, "notes": ["It is in a supercell of 80 atoms that repeats every 10.7 Å.", "In the compound the chemical potential of La is at most its element's, and wherever it is lower, the vacancy costs less by as much.", "Only the neutral defect was calculated, though in a crystal with a gap a charged one may cost less.", "The remaining notes are on the crystal's structure and ground state.", "The gap in r²SCAN is typically 20 to 30% too narrow, by our tests."], "caution": "Some of these results are doubtful; see the notes after them.", "values": {"formation_energy_with_its_atom_put_in_its_element_eV": 13.63, "the_same_with_no_atom_moved_eV": 14.59, "element_as": "double hcp La (space group P6_3/mmc)", "change_of_net_moment_muB": 1.0}, "structure": {"cell": {"a": 15.083, "b": 10.706, "c": 10.697, "beta": 134.75}, "sites": [["La", "4a", 0, 0, 0], ["Y", "4b", 0, 0.5, 0], ["Y", "4e", 0, 0.2235, 0.25], ["Y", "4e", 0, 0.7151, 0.25], ["Y", "8f", 0.2194, 0.2513, 0.721], ["Y", "8f", 0.2463, 0.4982, 0.5269], ["O", "8f", 0.0967, 0.3718, 0.4577], ["O", "8f", 0.1067, 0.1333, 0.7555], ["O", "8f", 0.1278, 0.3584, 0.0296], ["O", "8f", 0.1333, 0.1453, 0.2381], ["O", "8f", 0.1407, 0.404, 0.7699], ["O", "8f", 0.1463, 0.107, 0.5146]], "relaxed_in": "r²SCAN", "starting_structure": "an ordered model of a disordered alloy, made by putting other elements into a structure from the Materials Project or the Crystallography Open Database and relaxing it with the learned potential PET-OMat"}, "ground_state": {"method": "r²SCAN", "program": "dft", "energy_above_hull_meV_per_atom": 13, "magnetic_order": "none"}, "notes_on_the_results": {"notes": ["Relaxing moves the nearest atoms: 6 O by between 0.59 Å inwards and 0.35 Å outwards. That counts only the distance from the site, and the whole move is up to 1.62 Å. The distances that shorten by 0.4 Å or more, to under 3.6 Å, are 1 O–O from 3.70 to 1.33 Å, 1 O–Y from 4.59 to 3.22 Å, 1 O–Y from 4.48 to 3.27 Å, 1 O–Y from 4.10 to 3.43 Å, 1 O–Y from 4.31 to 3.56 Å, 1 O–O from 3.51 to 2.70 Å and 1 more, which may include new bonds.", "The crystal's gap in r²SCAN is 4.61 eV, and the vacancy leaves 1.0 empty states in it, about 1.3 eV above the valence band, and 2.0 empty states in it, about 4.1 eV above the valence band. Its filled levels lie up to about 0.2 eV above the valence band.", "Many real oxides, nitrides and halides trap a hole on one or two anions beside a cation's vacancy, and a functional without exact exchange tends to spread it. So such a vacancy's empty levels may lie much deeper in the gap, and nothing here shows that it is a shallow acceptor.", "A learned potential (PET-OMat) gave DFT its first guess. It also pushed the atoms around this vacancy to look for other minima, and the lowest that it reached in that way led DFT to a higher form. Four further starting structures for DFT had a new bond between two of the vacancy's anions. One of those gave the lowest form. Also relaxed: the same site from a pushed guess, 0.03 eV higher (its largest move is O's 1.68 Å and its shortest new contact is O–O at 1.34 Å); the same site from a starting structure with bonded anions, 0.15 eV higher (its largest move is O's 1.56 Å and its shortest new contact is O–O at 1.35 Å); the same site from a starting structure with bonded anions, 0.30 eV higher (its largest move is O's 1.46 Å and its shortest new contact is O–O at 1.36 Å); the same site from its first guess, 0.42 eV higher."]}, "run_times": {"this_property": ["The learned potential PET-OMat, relaxations of a supercell with a vacancy (79 atoms, 1 defect position): 37 s on 16 vCPUs (Intel Xeon).", "r²SCAN relaxation in a fixed cell, 13 runs (4 k-points): from 28 s (79 atoms, 5 steps) to 79 s (79 atoms, spin-polarised, 9 steps) on 16 vCPUs (AMD EPYC), summing to 12 min.", "r²SCAN single point, 19 runs: from 14 s (40 atoms, 32 k-points) to 1.9 min (79 atoms, 16 k-points, spin-polarised) on 16 vCPUs (AMD EPYC), summing to 14 min.", "r²SCAN single point (40 atoms, 2×2×2 k-mesh): 24 s on 4 vCPUs (AMD EPYC).", "Together these used 7.3 vCPU-hours.", "Its runs, timed or not, include those on the perfect crystal, but not any shared ones behind its element's energy."]}}